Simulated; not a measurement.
{"formula": "In2SnTe4", "space_group": "I-4", "property": "infrared spectrum", "method": {"name": "r²SCAN+rVV10, from the harmonic vibrations at Γ and the Born charges, with the response to a field in r²SCAN", "program": "dft", "known_error": "In our tests of r²SCAN on 200 measured infrared and Raman lines of 41 crystals, half of the frequencies were within 1.6% and nine in ten within 7%, soft ones worst, but no intensity was compared with a measurement."}, "notes": ["By symmetry, the optical modes are 3A, seen in Raman spectra alone; and 5B + 5E, seen in both Raman and infrared spectra.", "Only a few kinds of bond are examined in naming a mode's motion, so it may also stretch others.", "The lines are at their harmonic, transverse frequencies. Stability away from Γ wasn't calculated. Intensities are areas, averaged over directions and for a mole of the formula as it's written. A relative one has the largest as 100, and is null where symmetry forbids the line. Brackets give the direction of the field that is absorbed. Only the main shares of the kinetic energy are given.", "The values leave out spin–orbit coupling."], "caution": "Some of these results are doubtful; see the notes after them.", "structure": {"cell": {"a": 7.308, "c": 9.256}, "sites": [["In", "2a", 0, 0, 0], ["In", "2c", 0, 0.5, 0.25], ["Sn", "2b", 0, 0, 0.5], ["Te", "8g", 0.2224, 0.2401, 0.8422]], "relaxed_in": "r²SCAN+rVV10", "starting_structure": "a calculated one from the Open Quantum Materials Database"}, "values": {"infrared_active_lines": 10, "strongest_line_cm-1": 165, "its_intensity_km_per_mol": 648, "total_intensity_km_per_mol": 1756, "highest_polar_longitudinal_frequency_cm-1": 182, "lines": [{"frequency_cm-1": 46, "symmetry": "B (∥ c)", "relative_intensity": 0, "raman_active": true, "kinetic_energy": "Sn 46%, In 29%, Te 25%"}, {"frequency_cm-1": 49, "symmetry": "E (⊥ c)", "relative_intensity": 4, "raman_active": true, "kinetic_energy": "Te 59%, Sn 32%"}, {"frequency_cm-1": 57, "symmetry": "E (⊥ c)", "relative_intensity": 28, "raman_active": true, "kinetic_energy": "Te 58%, In 31%"}, {"frequency_cm-1": 61, "symmetry": "B (∥ c)", "relative_intensity": 4, "raman_active": true, "kinetic_energy": "In 63%, Te 32%"}, {"frequency_cm-1": 70, "symmetry": "A", "relative_intensity": null, "raman_active": true, "kinetic_energy": "Te 100%"}, {"frequency_cm-1": 70, "symmetry": "E (⊥ c)", "relative_intensity": 98, "raman_active": true, "kinetic_energy": "Sn 43%, Te 42%, In 15%"}, {"frequency_cm-1": 102, "symmetry": "B (∥ c)", "relative_intensity": 22, "raman_active": true, "kinetic_energy": "Te 45%, Sn 34%, In 21%"}, {"frequency_cm-1": 104, "symmetry": "A", "relative_intensity": null, "raman_active": true, "kinetic_energy": "Te 100%"}, {"frequency_cm-1": 116, "symmetry": "B (∥ c)", "relative_intensity": 8, "raman_active": true, "kinetic_energy": "Te 82%, In 18%", "motion": "stretches In–Te"}, {"frequency_cm-1": 128, "symmetry": "A", "relative_intensity": null, "raman_active": true, "kinetic_energy": "Te 100%", "motion": "stretches In–Te"}, {"frequency_cm-1": 157, "symmetry": "B (∥ c)", "relative_intensity": 3, "raman_active": true, "kinetic_energy": "Te 57%, In 42%", "motion": "stretches In–Te"}, {"frequency_cm-1": 165, "symmetry": "E (⊥ c)", "relative_intensity": 100, "raman_active": true, "kinetic_energy": "In 59%, Te 41%", "motion": "stretches In–Te"}, {"frequency_cm-1": 176, "symmetry": "E (⊥ c)", "relative_intensity": 5, "raman_active": true, "kinetic_energy": "In 58%, Te 41%", "motion": "stretches In–Te"}]}, "ground_state": {"method": "r²SCAN+rVV10", "program": "dft", "energy_above_hull_meV_per_atom": 94, "magnetic_order": "none"}, "notes_on_the_results": {"notes": ["The second strongest line, at 70 cm⁻¹, is 98% as strong as the strongest, so a small error could make them change places.", "The Born charges, as means over directions and each element's atoms, are 2.82 for In, 4.54 for Sn and −2.54 for Te. A line's dipole needn't follow from the mean Born charges, since their principal values run from 2.00 to 3.28 for In, from 2.55 to 5.54 for Sn and from −4.42 to −1.11 for Te.", "In this method a strain lowers the structure's energy, so it is mechanically unstable, and these values are for it undistorted.", "The remaining notes are on the crystal's structure and ground state.", "The crystal's relaxation moved far from the starting structure.", "In r²SCAN+rVV10, a gap as narrow as this crystal's is often half the real one, or less."]}, "run_times": {"this_property": ["r²SCAN+rVV10 finite-difference Γ-point phonons with their ground state (7 atoms, 108 k-points): 98 s on 16 vCPUs (Intel Xeon).", "r²SCAN DFPT permittivity and Born charges with their ground state (7 atoms, 108 k-points, 256-point k-mesh for the density and further k-points of its own for the field's response): 1.7 min on 16 vCPUs (Intel Xeon).", "Together these used 53 vCPU-minutes."]}}